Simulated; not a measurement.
{"formula": "RaVOF4", "space_group": "Fdd2", "property": "Bader charges", "method": {"name": "r²SCAN+U (U = 1 eV on V), with Bader's analysis of the density", "program": "our DFT code", "known_error": "In our tests on over 100 crystals, our DFT code's and VASP's mean charges of an element differed by 0.01 e in the median, and by about 0.3 e at most, in perchlorates, where our DFT code's match a calculation with all the electrons."}, "notes": ["A Bader charge is not an oxidation state: in a salt it's usually smaller, and in an alloy it also counts how the atoms share the space.", "Our own script averages the atoms' charges, and gives any maximum of the density on a bond between two like atoms of a non-metal or metalloid to those atoms.", "The values leave out spin–orbit coupling.", "The remaining notes are on the crystal's structure and ground state.", "Nearly all the compounds of Ra from which the hull is built are copies of like elements' compounds, so a missing competing phase is likelier than usual.", "In our tests on five chlorides and bromides, the gap in r²SCAN with a U was up to 1.5 eV too narrow. We have tested no fluoride, whose gap may be several eV too narrow.", "r²SCAN+U can choose the wrong magnetic order, or give one to a crystal that really has none.", "A U can give moments to a compound with one d electron that really has none, as it does the metal SrVO₃, and VO₂, whose ions really pair."], "caution": "The crystal's structure or ground state is in some doubt; see the notes after the results.", "structure": {"cell": {"a": 7.987, "b": 28.087, "c": 7.503}, "sites": [["Ra", "16b", 0.0114, 0.1957, 0], ["V", "16b", -0.003, 0.1726, 0.5077], ["O", "16b", 0.0958, 0.4548, 0.8163], ["F", "16b", 0.0231, 0.1209, 0.6849], ["F", "16b", 0.0974, 0.2841, 0.8388], ["F", "16b", 0.0835, 0.1374, 0.3121], ["F", "16b", 0.0858, 0.0503, 0.9201]], "relaxed_in": "r²SCAN+U (U = 1 eV on V)", "starting_structure": "a guess, made by putting other elements into another crystal's structure, with its cell estimated from like compounds, by learned potentials and a fit to DFT's volumes"}, "values": {"mean_charges_e": {"Ra": 1.8, "V": 2.23, "O": -0.91, "F": -0.78}, "mean_basin_volumes_Å3": {"Ra": 27.1, "V": 7.1, "O": 15.6, "F": 13.9}}, "ground_state": {"method": "r²SCAN+U", "program": "our DFT code", "energy_above_hull_meV_per_atom": 0, "magnetic_order": "ferromagnetic", "kind_of_order_is_decided_in_this_method": false}, "notes_on_the_results": {"notes": ["The remaining notes are on the crystal's structure and ground state.", "The magnetic order is undecided, since the lowest states are too close to rank with confidence."]}, "run_times": {"this_property": ["Our DFT code, r²SCAN+U single point with Bader charges (28 atoms, 96 k-points, spin-polarised): 4.5 min on 16 vCPUs (Intel Xeon)."]}}